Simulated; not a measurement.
{"formula": "BaY2O4", "space_group": "Pnma", "property": "barrier to an ion's migration", "of": {"ion": "Ba", "charge": 2, "mechanism": "interstitial", "path": "the easiest"}, "method": {"name": "HSE06 in a supercell, on paths from nudged elastic bands in the learned potential PET-MAD", "program": "The DFT code, with UPET 0.3.1 and ASE 3.30 for the paths", "known_error": "In our tests on 21 barriers of charged defects in insulators, nearly all of them vacancies, HSE06 missed the measured one by 0.16 eV on average and was too low in 17, where r²SCAN missed by 0.13 eV."}, "notes": ["The barrier is the least energy, above the lowest form of one isolated interstitial, at which the hops that were found join into an endless path. The energy to make the interstitial, its binding to other defects, and zero-point motion are left out.", "The supercell has 84 atoms and repeats every 10.4 Å, with the crystal's lattice held. The interstitial is made by adding Ba²⁺, against a uniform background charge, so no polaron goes with it. The lattice is r²SCAN's, and HSE06's own could give another barrier. The potential has no notion of charge, so its own energies may be those of another charge.", "The potential's own figures, the hops' lengths and the size corrections come from structures that the learned potential PET-MAD relaxed and DFT didn't. The potential was trained on r²SCAN, and has no notion of charge.", "Each energy has its own size correction, for the strain between the defect and its periodic copies, which the potential finds in a cell of 168 atoms.", "HSE06 samples the supercell's whole zone with one special k-point.", "The limiting hop is that of DFT's path, and needn't be the one that sets the potential's own barrier.", "The search follows a limited number of forms and hops, and can miss a lower path.", "Fixed settings of the search for hops, unless a run says otherwise: BFGS relaxes the defect's forms to 0.015 eV/Å or for 150 steps, whichever comes first. Each hop is first relaxed halfway along, in up to 5 of the roomiest ways past the atoms in between. Only hops that may bear on a barrier, and a few more, get a band, by one of those ways. Another way gets one only if its middle lies below that band's top, so a lower way can be missed. A band starts with 5 to 9 images between its ends, and has springs of 1 eV/Å² and the improved tangent. FIRE moves it to 0.3 eV/Å or for 25 steps, and then, with its top image climbing and looser limits for the others, to 0.04 eV/Å or for 80 steps. A band that passes a resting place is split there. A top image that hasn't settled is then moved on its own, by BFGS. A hop is given up if its ends relax to other places, if over 0.12 eV/Å is left on its top image, or if an atom jumps over 2.2 Å between images. In a larger cell BFGS relaxes each form and saddle to 0.01 eV/Å or for 110 steps, with a saddle kept from moving along its unstable mode, or along its band if none is found. It counts as lost there if its fastest atom's distance to one of its 4 nearest neighbours changes by over 0.3 Å. Any band still running 120 minutes into the search is stopped, and so is any relaxation at 180 minutes.", "Fixed settings of the denser bands in PET-MAD: up to 12 hops that still have no saddle, and may decide the easiest path or the barrier that was asked for, get such bands from two starts, and keep the lower. Those have 7 to 35 images between their ends, whatever number the run has set, and springs of 5 eV/Å². FIRE moves them whole for up to 250 steps, and only then do their top images climb, by BFGS. They are given up 220 minutes into the search, and in this potential the search's other two limits on time are 180 minutes longer than usual.", "Fixed settings of DFT's correction of a hop: it takes up to 10 quasi-Newton steps, which start from the potential's force constants and move no atom over 0.2 Å. They end once the next is predicted to change the energy by under 0.02 eV, or 0.06 after the last that is allowed, and that change is added. A saddle whose first forces reach 0.15 eV/Å (rms) is also tested by a step off it, if any step is left. HSE06 takes its own such steps after the semilocal functional's, from that one's geometry and force constants wherever it has settled the cell.", "The remaining notes are on the crystal's structure and ground state.", "The gap in r²SCAN is typically 20 to 30% too narrow, by our tests."], "caution": "Some of these results are doubtful; see the notes after them.", "structure": {"cell": {"a": 10.412, "b": 3.455, "c": 12.127}, "sites": [["Ba", "4c", 0.2468, 0.25, 0.1491], ["Y", "4c", 0.0735, 0.25, 0.3889], ["Y", "4c", 0.078, 0.25, 0.8911], ["O", "4c", 0.0709, 0.25, 0.5742], ["O", "4c", 0.2906, 0.25, 0.8405], ["O", "4c", 0.384, 0.25, 0.5183], ["O", "4c", 0.4813, 0.25, 0.283]], "relaxed_in": "r²SCAN", "starting_structure": "a calculated one from the Materials Project"}, "values": {"barrier_eV": 1.1, "path_crosses_the_crystal": "along b", "hops_calculated_in_DFT": [{"between": "form C and form C", "length_Å": 3.46, "direction": "along b", "saddle_above_the_lowest_form_eV": 1.1}, {"between": "form A and form A", "length_Å": 3.46, "direction": "along b", "saddle_above_the_lowest_form_eV": 1.14}, {"between": "form A and form C", "atoms_move_by_Å": [2.57, 2.07], "saddle_above_the_lowest_form_eV": 1.19}], "energy_above_the_lowest_form_eV": {"the form that turned up along a path": 0.0, "form C": 1.05}, "neighbours_of_the_moving_ion": {"at_the_limiting_saddle": "3 O at 2.26 to 2.41 Å, 2 more O at 2.65 Å and 3 Y at 2.86 to 3.15 Å", "nearest_other_atom_there": "Ba at 3.03 Å", "nearest_O_there_had_they_not_moved": "1.55 to 2.41 Å"}, "size_correction_in_the_barrier_eV": 0.03, "by_the_learned_potential_alone": {"barrier_eV": 1.1, "energies_along_the_limiting_hop_without_size_correction_eV": [1.13, 1.13, 1.12, 1.14, 1.07, 1.0, 0.99, 1.14, 1.12, 1.13, 1.13], "limiting_hop_bows_by_Å": 0.4}}, "ground_state": {"method": "r²SCAN", "program": "dft", "energy_above_hull_meV_per_atom": 0, "magnetic_order": "none"}, "notes_on_the_results": {"notes": ["As the potential relaxes it, without DFT, the interstitial can rest in several forms. The lowest turned up only along one of the paths, and is at (0.13, 0.18, 0.42), with 5 O at 2.39 to 2.78 Å, 1 more O at 2.80 Å and 2 Y at 2.94 to 3.35 Å (1 atom of Y has moved 2.4 Å). Form A, which is 0.40 eV higher, is at (0.22, 0.68, 0.48), with 5 O at 2.31 to 2.65 Å, 3 Y at 2.88 to 2.95 Å and 1 Ba at 2.90 Å. Form B, which is 0.98 eV higher, is at (0.06, 0.25, 0.77), with 4 O at 2.32 to 2.63 Å and 1 Y at 2.77 Å (1 atom of Y has moved 1.3 Å). Form C, which is 1.09 eV higher, is at (0.07, 0.66, 0.24), with 4 O at 2.27 to 2.64 Å, 1 more O at 2.68 Å, 3 Y at 2.85 to 3.05 Å and 2 Ba at 3.04 to 3.15 Å.", "As the potential relaxes it, form A has equivalent places 0.5 Å apart, which the search counts as one. No saddle was sought for the step between them, so if the path needs that step, the barrier may be higher.", "In the potential, and before any correction for the cell's size, the limiting hop has a resting place on the way, 0.15 eV below the saddle.", "For comparison, r²SCAN by the DFT code puts the limiting saddle 1.11 eV above the same form of the interstitial, with the same correction for the cell's size, where HSE06 has 1.10.", "On the interstitial as r²SCAN had relaxed it, HSE06 found forces of 0.06 eV/Å (rms), for which the change from relaxing, under 0.02 eV, was only estimated. On the saddle as r²SCAN had relaxed it, HSE06 found forces of 0.06 eV/Å (rms), and took 1 step, which moved atoms by up to 0.10 Å.", "Of 32 candidate hops, the potential has a finished band for 27. The search dropped 4 of the 32 beforehand, for lying over about 5 eV halfway or for sliding to another resting place. With no correction for the cell's size, it has the limiting hop's top at 1.14 eV. The lowest hops that this calculation left to the potential are one from form B to form C, of 1.40 Å, with its top at 1.43 eV; one from form A to form B, in which 2 atoms move together, by 3.74 and 2.07 Å, at 1.47 eV; one from form A to form B, in which 2 atoms move together, by 3.05 and 2.07 Å, at 1.50 eV. Those with no finished band include one from form A to form A, of 4.76 Å, whose roughly relaxed middle lies at 4.23 eV.", "HSE06's barrier was sought only for the easiest path. In the semilocal functional, the easiest path takes 1.11 eV, and joining hops into one network in all three directions takes 1.80 eV, by a calculation that rests partly on structures which only the potential relaxed.", "In the supercell the potential has 1.29 eV for the saddle that limits its own easiest path, and on the same structures, with no atom moved, a second potential, PET-OMat, has 1.57 eV.", "The remaining notes are on the crystal's structure and ground state.", "Learned potentials relaxed some other structures of this formula and put them higher, and DFT didn't calculate them, so one may still be lower."]}, "run_times": {"this_property": ["HSE06 single point, 9 runs: from 12 s (28 atoms, 10 k-points) to 65 s (85 atoms, 1 k-point, charged cell) on 16 vCPUs (AMD EPYC), summing to 7.8 min.", "r²SCAN single point, 3 runs: from 11 s (28 atoms, 10 k-points) to 32 s (85 atoms, 1 k-point, charged cell) on 4 vCPUs (AMD EPYC), summing to 71 s.", "The learned potential PET-MAD, relaxations and nudged elastic bands for an interstitial's hops, then single points of the smaller cell in PET-OMat (85 atoms, at least 27 paths, minima and saddles relaxed again with 169 atoms): 81 min on 16 vCPUs (Intel Xeon).", "The learned potential PET-MAD, finite-difference Hessian to precondition DFT's steps, 5 runs (85 atoms): 58 to 71 s each on 4 vCPUs, summing to 5.3 min.", "r²SCAN single point, 9 runs (85 atoms, 1 k-point, charged cell): 35 to 44 s each on 4 vCPUs (AMD EPYC), summing to 5.8 min.", "Together these used 25 vCPU-hours."]}}